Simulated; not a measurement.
{"formula": "Zr2Nb4In3C3", "space_group": "C2/c", "property": "Bader charges", "method": {"name": "r²SCAN, with Bader's analysis of the density", "program": "our DFT code", "known_error": "In our tests on over 100 crystals, our DFT code's and VASP's mean charges of an element differed by 0.01 e in the median, and by about 0.3 e at most, in perchlorates, where our DFT code's match a calculation with all the electrons."}, "notes": ["A Bader charge is not an oxidation state: in a salt it's usually smaller, and in an alloy it also counts how the atoms share the space.", "Our own script averages the atoms' charges, and gives any maximum of the density on a bond between two like atoms of a non-metal or metalloid to those atoms.", "Electrons between the atoms, as in an electride, count as an atom's unless the density has a maximum there."], "structure": {"cell": {"a": 9.673, "b": 5.587, "c": 15.02, "beta": 102.51}, "sites": [["Zr", "8f", 0.0507, 0.0817, 0.9091], ["Nb", "8f", 0.11, 0.4116, 0.0799], ["Nb", "8f", 0.2255, 0.4191, 0.4201], ["In", "4e", 0, 0.5579, 0.25], ["In", "8f", 0.1801, 0.096, 0.2514], ["C", "4c", 0.25, 0.25, 0], ["C", "8f", 0.0851, 0.2546, 0.5]], "relaxed_in": "r²SCAN", "starting_structure": "a calculated one from the Open Quantum Materials Database"}, "values": {"mean_charges_e": {"Zr": 1.59, "Nb": 1.19, "In": -0.67, "C": -1.97}, "mean_basin_volumes_Å3": {"Zr": 13.9, "Nb": 14.9, "In": 24.6, "C": 12.4}}, "ground_state": {"method": "r²SCAN", "program": "our DFT code", "energy_above_hull_meV_per_atom": 0, "magnetic_order": "none"}, "run_times": {"this_property": ["Our DFT code, r²SCAN single point with Bader charges (24 atoms, 225 k-points): 29 s on 16 vCPUs (AMD EPYC)."]}}